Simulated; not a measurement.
{"formula": "CeMgN2", "space_group": "Pnma", "property": "spin–orbit splittings at the band edges", "method": {"name": "r²SCAN with spin–orbit coupling", "program": "dft", "known_error": "In our tests on 11 semiconductors with no atom heavier than tellurium, r²SCAN's split-off energies were typically 5% under the measured ones (in Carrier and Wei, arXiv:cond-mat/0403409), while its gaps are usually too narrow, and its spin splittings have had only one test against measurement (Sakano et al., arXiv:1205.3005)."}, "notes": ["The bands, and so the gap, were made self-consistent with spin–orbit coupling, with no atom moved.", "The crystal has an inversion, which with time reversal keeps every level twofold, so no band's spins are split.", "Coordinates of k are in the reciprocal axes of the conventional cell."], "structure": {"cell": {"a": 5.658, "b": 3.357, "c": 11.032}, "sites": [["Ce", "4c", 0.0951, 0.25, 0.1424], ["Mg", "4c", 0.3989, 0.25, 0.8987], ["N", "4c", 0.1243, 0.25, 0.7573], ["N", "4c", 0.2537, 0.25, 0.4942]], "relaxed_in": "r²SCAN", "starting_structure": "a guess, made by putting other elements into another crystal's structure, and relaxing or resizing it with learned potentials"}, "values": {"r²SCAN_gap_without_the_coupling_eV": 1.03, "r²SCAN_gap_with_the_coupling_eV": 1.01, "valence_top_at": "zone-boundary point k = (0, 0.5, 0)", "conduction_bottom_at": "near k = (0.08, 0, 0.06)", "valence_spin_splitting_meV": 0, "valence_spin_splitting_coefficient_α_eV_Å": 0, "conduction_spin_splitting_meV": 0, "conduction_spin_splitting_coefficient_α_eV_Å": 0}, "ground_state": {"method": "r²SCAN", "program": "dft", "energy_above_hull_meV_per_atom": 0, "magnetic_order": "none"}, "notes_on_the_results": {"notes": ["Without the coupling, neither edge is a threefold level that lies clear of the other bands, so no split-off energy is given.", "The remaining notes are on the crystal's structure and ground state.", "At its size, the gap in r²SCAN is typically 20 to 40% too narrow, by our tests, and can be under half the real one."]}, "run_times": {"this_property": ["r²SCAN+SOC single point with band energies (16 atoms, 40 k-points, with a search for the band edges over many further k-points): 30 s on 16 vCPUs (Intel Xeon)."]}}